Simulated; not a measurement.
{"material": "amorphous Sn₄₅Ga₃₈In₁₇ oxide", "family": "amorphous oxide semiconductors", "design": {"base": "Sn", "second": "In", "second_percent": 17, "third": "Ga", "third_percent": 38, "fourth": null, "fourth_percent": 0}, "nominal_atomic_percent": {"Ga": 13.94, "In": 6.24, "O": 63.3, "Sn": 16.51}, "method": "One cell of this glass, which learned potentials quenched from the melt and DFT then relaxed. One cell's values scatter about the glass's. Springs kept the hot anions from pairing. So fast a quench leaves more disorder than a real glass has, and the composition may really crystallise or unmix. VASP then calculated the cells in r²SCAN+rVV10 at one k-point, without spin. A cell counts as relaxed if no force is over 0.15 eV/Å. A learned potential proposes how the ions follow a strain or a field, and directions in which it slides are pinned. That can leave one cell's modulus a fifth too high. The moduli are Voigt's averages, an upper bound. Neighbours are counted within 1.32 times the cation's usual distance to its three nearest anions, and their means are over the cations. The mean bond length averages each kind of bond's median. The formation energy is from the elements' crystals and molecules, whose runs had their own cutoff and k-meshes, with no correction. The electrons' responses are plain r²SCAN's. ε∞ is from our DFT code, by perturbation theory on a 3×3×3 mesh, with the cells as VASP had relaxed them. The ions' part of κ is VASP's, with Born charges from a finite field at one k-point. The spectrum is VASP's, of independent electrons on a 3×3×3 mesh, with the empty bands raised by HSE06's shift. Tauc's line is fitted where α is 30,000 to 200,000 per cm, and no gap is given where it ends well below the cells' lowest transitions. The index is at 633 nm, from our DFT code's ε∞, with that spectrum's dispersion.", "check_against_measurements": {"summary": "Against measurements on dense films and bulk glasses of oxides and oxynitrides, this method's mean error, and its root-mean-square error in a change, were: density 1% low and 5% (45 cases); Young's modulus 18% low and 21% (29 cases); index 1% high and 3% (34 cases); dielectric constant κ 3% low and 37% (76 cases); Tauc gap 13% low and 23% (31 cases, and 1 with no value). Over amorphous materials of all sorts, they were 1% high and 2% for 50 bond lengths, and 1% high and 13% for 53 coordination numbers. No formation energy or thermal conductivity was compared. Those cases had ε∞ from VASP's finite field at one k-point, so the index and κ with our DFT code's ε∞ haven't been compared with measurements.", "properties": {"density": {"bar": "met", "least_change_taken_as_resolved": "12%"}, "Young's modulus": {"bar": "missed, with an error in a change of 21% (23% among films), against a bar of 11% and 64% for predicting no change", "least_change_taken_as_resolved": "26%"}, "refractive index": {"bar": "missed, with an error in a change of 4.1% among films, against a bar of 3.5% and 19% for predicting no change", "least_change_taken_as_resolved": "7%"}, "dielectric constant κ": {"bar": "missed, with an error in a change of 37% (45% among films), against a bar of 15% and 90% for predicting no change", "least_change_taken_as_resolved": "57%"}, "mean bond length": {"bar": "missed, with an error in a change of 2.7% among films, against a bar of 2% and 22% for predicting no change", "least_change_taken_as_resolved": "4%"}, "mean coordination number": {"bar": "missed, with an error in a change of 13% (15% among films), against a bar of 10% and 69% for predicting no change", "least_change_taken_as_resolved": "17%"}}}, "atoms_in_the_cell": {"Ga": 13, "In": 7, "O": 62, "Sn": 16}, "density_g_per_cm3": 6.175, "youngs_modulus_gpa": 131.577, "mean_coordination": 5.333, "mean_bond_length_angstrom": 2.032, "formation_energy_ev_per_atom": -1.841, "static_dielectric_constant": 12.25, "refractive_index": 2.076, "bulk_modulus_gpa": 118.895, "shear_modulus_gpa": 50.008, "electronic_dielectric_constant": 4.102, "hse06_gap_between_levels_at_gamma_ev": 2.269, "failures": [], "structure_from_the_learned_potential": {"cubic_cell_side_angstrom": 10.751, "positions_angstrom": {"Ga": [[10.646, 5.076, 9.001], [9.701, 9.176, 5.12], [0.932, 4.74, 2.744], [8.289, 6.356, 4.473], [0.747, 2.377, 1.05], [8.809, 7.657, 8.181], [3.863, 1.522, 0.741], [4.963, 6.483, 1.834], [6.213, 0.849, 9.29], [10.276, 7.856, 2.485], [8.886, 3.134, 3.312], [1.487, 9.961, 1.552], [8.311, 10.679, 2.699]], "In": [[1.968, 3.673, 5.87], [6.866, 8.279, 0.357], [8.546, 3.218, 9.904], [0.812, 1.513, 8.77], [0.097, 6.2, 6.107], [5.1, 5.847, 5.077], [5.534, 8.85, 3.885]], "O": [[0.655, 10.043, 5.148], [3.788, 4.651, 6.319], [7.121, 4.006, 8.487], [6.672, 7.121, 4.481], [8.414, 5.011, 3.214], [9.941, 7.341, 4.504], [0.598, 6.35, 1.892], [1.15, 5.031, 4.542], [4.818, 3.247, 0.509], [7.19, 7.117, 7.642], [2.416, 0.109, 8.859], [2.456, 2.313, 10.462], [4.614, 7.086, 6.863], [7.949, 10.216, 0.958], [8.522, 8.45, 9.826], [8.592, 7.375, 1.789], [4.645, 1.807, 2.562], [4.513, 1.46, 5.5], [8.681, 0.115, 5.339], [0.181, 8.579, 0.651], [10.377, 1.306, 6.978], [4.837, 0.288, 10.454], [5.431, 8.266, 1.893], [2.548, 0.691, 1.976], [6.593, 10.675, 3.36], [3.889, 7.341, 4.042], [0.23, 0.445, 0.916], [5.033, 2.001, 8.283], [9.567, 3.069, 5.1], [6.925, 10.252, 8.191], [10.636, 2.714, 10.195], [3.412, 6.098, 0.891], [9.473, 1.306, 3.126], [6.147, 9.697, 5.726], [8.86, 5.546, 6.015], [6.335, 4.308, 6.019], [7.446, 1.818, 6.743], [2.525, 7.638, 9.147], [10.344, 6.711, 8.169], [6.42, 6.109, 0.664], [1.816, 7.461, 6.212], [1.305, 8.67, 2.903], [9.73, 3.741, 8.053], [7.049, 2.58, 3.808], [2.754, 8.95, 0.604], [2.119, 3.682, 1.78], [2.236, 2.242, 7.316], [5.156, 5.02, 3.022], [1.386, 5.329, 10.138], [9.211, 8.998, 6.919], [5.38, 8.416, 9.549], [9.424, 9.368, 3.257], [7.954, 1.312, 9.529], [10.199, 10.594, 8.956], [1.363, 5.03, 7.429], [3.945, 4.901, 8.944], [7.657, 3.481, 1.241], [1.636, 2.013, 4.513], [10.394, 3.506, 2.197], [9.236, 5.165, 10.35], [4.214, 9.742, 7.596], [3.595, 9.968, 4.318]], "Sn": [[9.607, 9.945, 10.667], [2.284, 8.51, 4.608], [10.486, 1.198, 4.967], [6.641, 0.906, 5.122], [3.083, 4.265, 0.003], [2.953, 6.318, 7.661], [5.296, 3.976, 7.737], [5.913, 3.332, 2.277], [3.29, 1.098, 3.829], [8.26, 3.753, 6.668], [8.74, 0.214, 7.54], [3.64, 0.872, 7.347], [5.92, 8.583, 7.471], [8.247, 5.518, 1.252], [1.718, 7.146, 0.302], [3.626, 9.387, 9.594]]}}, "structure_relaxed_by_dft": {"cubic_cell_side_angstrom": 10.736, "positions_angstrom": {"Ga": [[10.642, 5.051, 8.992], [9.685, 9.165, 5.107], [0.941, 4.736, 2.738], [8.269, 6.358, 4.466], [0.728, 2.381, 1.051], [8.803, 7.638, 8.175], [3.862, 1.515, 0.738], [4.932, 6.482, 1.86], [6.213, 0.84, 9.286], [10.26, 7.844, 2.479], [8.872, 3.137, 3.312], [1.483, 9.945, 1.545], [8.289, 10.682, 2.689]], "In": [[1.962, 3.661, 5.857], [6.847, 8.263, 0.367], [8.532, 3.214, 9.891], [0.828, 1.511, 8.769], [0.1, 6.191, 6.104], [5.087, 5.835, 5.073], [5.518, 8.851, 3.878]], "O": [[0.665, 10.034, 5.131], [3.78, 4.628, 6.306], [7.101, 3.994, 8.492], [6.648, 7.123, 4.464], [8.37, 5.004, 3.212], [9.935, 7.329, 4.484], [0.594, 6.342, 1.881], [1.157, 5.032, 4.537], [4.827, 3.245, 0.502], [7.189, 7.096, 7.606], [2.419, 0.101, 8.855], [2.459, 2.308, 10.423], [4.613, 7.061, 6.855], [7.91, 10.217, 0.947], [8.505, 8.432, 9.821], [8.57, 7.365, 1.791], [4.643, 1.82, 2.567], [4.517, 1.473, 5.492], [8.67, 0.123, 5.327], [0.176, 8.57, 0.638], [10.38, 1.302, 6.969], [4.837, 0.272, 10.446], [5.404, 8.271, 1.89], [2.56, 0.676, 1.974], [6.566, 10.674, 3.35], [3.873, 7.329, 4.029], [0.225, 0.458, 0.914], [5.024, 1.987, 8.27], [9.563, 3.071, 5.098], [6.914, 10.236, 8.172], [10.623, 2.736, 10.17], [3.394, 6.087, 0.898], [9.468, 1.318, 3.114], [6.145, 9.684, 5.716], [8.852, 5.542, 6.006], [6.328, 4.296, 6.008], [7.439, 1.817, 6.743], [2.515, 7.621, 9.131], [10.348, 6.701, 8.164], [6.4, 6.091, 0.692], [1.816, 7.453, 6.212], [1.311, 8.651, 2.897], [9.713, 3.729, 8.033], [7.04, 2.579, 3.811], [2.753, 8.928, 0.599], [2.124, 3.657, 1.782], [2.237, 2.226, 7.293], [5.114, 4.999, 3.04], [1.391, 5.315, 10.128], [9.208, 8.988, 6.914], [5.376, 8.393, 9.531], [9.411, 9.367, 3.238], [7.963, 1.299, 9.518], [10.195, 10.579, 8.946], [1.363, 5.008, 7.422], [3.943, 4.893, 8.935], [7.648, 3.458, 1.235], [1.633, 2.014, 4.489], [10.363, 3.529, 2.182], [9.216, 5.173, 10.325], [4.197, 9.708, 7.563], [3.586, 9.967, 4.347]], "Sn": [[9.579, 9.941, 10.653], [2.278, 8.503, 4.608], [10.475, 1.201, 4.961], [6.627, 0.911, 5.12], [3.086, 4.253, 0.002], [2.947, 6.302, 7.652], [5.287, 3.962, 7.725], [5.909, 3.337, 2.279], [3.292, 1.105, 3.821], [8.246, 3.752, 6.658], [8.736, 0.217, 7.535], [3.638, 0.857, 7.328], [5.917, 8.562, 7.454], [8.236, 5.505, 1.249], [1.713, 7.133, 0.298], [3.624, 9.361, 9.574]]}}, "run_times": ["r²SCAN response to a field in our DFT code, 4 runs (98 to 101 atoms): 26 to 31 s each on one H100."]}